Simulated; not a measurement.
{"fragment": "cyclo[CCCH2CHCCCHCH2]", "formula": "C8H6", "face": "Rh(211)", "about": "Part of a network of reactions for the thermal atomic layer deposition of Rh on itself. The slab was cut from the crystal at rev-vdW-DF2's lattice (a = 3.811 Å), and is 8.4 Å thick, with its lowest 50% of atoms held. It has (111) terraces three atoms wide, between (100) steps. In rev-vdW-DF2's tests of this slab with Cl, CO and an adatom, a finer k-mesh than the energies' moved an energy of adsorption by up to 0.02 eV (1.3%), a wider cell (where the site was the same) by 0.006 eV (0.4%), and more held layers by 0.03 eV (1.7%), where the percentages are of those energies' mean size. The clean slab has no moment in rev-vdW-DF2, but r²SCAN+rVV10 has a magnetic state that is 2 meV an atom lower, which isn't used.", "method": "Plane-wave PAW DFT. rev-vdW-DF2 made the structures and vibrations, from starts that learned potentials proposed, and r²SCAN+rVV10, optB88-vdW and RPBE are single points on those structures. optB88-vdW is close kin to rev-vdW-DF2, so their agreement shows little, and RPBE has no dispersion, so it binds large fragments too weakly. A star marks what is adsorbed. Each fragment is alone in its cell on a clean face, where a film that grows is crowded and rough. Energies are electronic, with no zero-point energy unless they say so. The slab is Rh72, with its lowest 36 atoms held, in a cell of 1.07 nm² by 25 Å, with a dipole correction. Its k-mesh is 2×2 shifted for structures and 3×3 for energies, which are extrapolated from a Gaussian smearing of 0.2 eV. Each energy had a search for lower electronic states. rev-vdW-DF2's also tested for a magnet, and the other methods have spin only where it found one. Free molecules and solids were relaxed in rev-vdW-DF2 too, in cells and meshes of their own, and each method has one cutoff for them and the slab. Atoms count as bonded within 1.22 times the sum of their covalent radii plus 0.1 Å, and hollows of different stacking aren't told apart. Wavenumbers are with the slab held still, so by the reduced mass the stretch of a bond to one of its atoms is too low, by up to about half where that atom is much the lighter.", "search": "The learned potential PET-MAD relaxed 112 starts, which were made by docking it at random sites. It then tried 96 changes to the lowest. Another learned potential relaxed 144 more starts. DFT relaxed 2 of the proposed structures.", "known_errors": ["Against 9 binding energies of H, O and small molecules on Ru, Rh and Ir, derived from measurements, the mean absolute error was 0.33 eV (29% of the mean size) in rev-vdW-DF2, 0.49 (43%) in r²SCAN+rVV10, 0.33 (29%) in optB88-vdW and 0.29 (25%) in RPBE. In rev-vdW-DF2, all of them were too strong. RPBE's error is mostly that of NH₃ and two alkanes, which it binds too weakly or not at all. In rev-vdW-DF2, 7 differences between them of over 0.2 eV (0.61 on average) were 25% off, and 100% had the right sign. So rev-vdW-DF2 missed our pass mark (0.2 eV and 25%, with differences under 50% off and 85% right in sign). Trends between faces are barely tested. No measured case had a halogen, a precursor or a large ligand, or was on Mo or a compound.", "A random 75 early fragments were searched again, about three times as hard and from another seed. In rev-vdW-DF2 that found a state over 0.1 eV lower (3% of a mean formation energy) in 6 of them, by at most 0.8 eV. The larger ones among them had had about 50 to 65 starts on PET-MAD, where later ones have 112."], "first_starts_that_became_something_else_on_PET-MAD": {"cyclo[CCCCH2CCCH2CH]* + H*": 6, "cyclo[CCCCCH2CCCH2]* + 2 H*": 1, "[C]1[CH][CH2][C]2[C][CH2][CH][C]12*": 1, "cyclo[CCCH2CHCCCHCH]* + H*": 1}, "formation_energy_eV": {"reaction": "8 CH4(g) → cyclo[CCCH2CHCCCHCH2]* + 13 H2(g)", "rev-vdW-DF2": 7.54, "r²SCAN+rVV10": 8.39, "optB88-vdW": 7.77, "RPBE": 10.79, "range": "3.25 eV, 38% of their mean size (0.85 eV without RPBE)", "signs": "agree"}, "in_rev-vdW-DF2": {"bonded": "C to 2 Rh (×4); C to 1 Rh (×2)", "bonds_to_the_slab_Å": {"C1–Rh(s)": [2.06, 2.14], "C2–Rh(s)": [2.06, 2.14], "C3–Rh(s)": [2.19], "C8–Rh(s)": [2.09, 2.09], "C9–Rh(s)": [2.09, 2.09], "C13–Rh(s)": [2.19]}, "own_bonds_Å": {"C1–C2": 1.41, "C2–C3": 1.46, "C3–C5": 1.54, "C5–C8": 1.52, "C8–C9": 1.44, "C9–C10": 1.52, "C1–C13": 1.46, "C10–C13": 1.54}, "bader_charge_e": -0.69, "bader_charges_e": {"C1": -0.21, "C2": -0.21, "C3": -0.05, "C5": 0.05, "C8": -0.2, "C9": -0.2, "C10": 0.05, "C13": -0.05}, "work_function_eV": {"clean": 5.15, "with_it": 4.58}, "d_band_centre_of_the_bonded_atoms_when_clean_eV": -1.75, "largest_move_of_a_slab_atom_Å": 0.18, "wavenumbers_cm-1": "168 205 249 260 301 324 355 378 378 417 476 489 570 596 651 703 715 781 808 826 864 903 945 970 1020 1083 1119 1157 1179 1184 1258 1276 1293 1357 1385 1408 2864 2868 2939 2940 2977 2978", "poses_and_their_eV_above_it_on_the_structures_mesh": [["C to 2 Rh (×4); C to 1 Rh (×2)", 0.0], ["C to 2 Rh (×4); C to 1 Rh (×2)", 0.85]], "structure_Å": "C1 0.00 0.00 1.16; C2 -1.09 0.89 1.16; C3 -2.53 0.89 1.43; H4 -2.87 1.70 2.09; C5 -3.26 -0.43 1.71; H6 -4.34 -0.19 1.78; H7 -2.95 -0.83 2.70; C8 -3.05 -1.49 0.63; C9 -1.94 -2.39 0.63; C10 -0.86 -2.39 1.71; H11 -0.41 -3.39 1.79; H12 -1.31 -2.16 2.70; C13 0.29 -1.41 1.43; H14 1.15 -1.58 2.09; Rh(s) -0.86 0.06 -0.80; Rh(s) 1.53 0.83 0.06; Rh(s) -0.58 2.56 0.06; Rh(s) -3.01 1.71 -0.54; Rh(s) -3.32 -0.82 -1.32; Rh(s) -4.73 -2.56 0.01; Rh(s) -1.23 -2.53 -1.32; Rh(s) -2.65 -4.25 0.01; Rh(s) 1.18 -1.72 -0.54"}, "run_times": ["a search for a fragment's poses with the learned potential PET-MAD (86 atoms): 502 s on 16 vCPUs (AMD EPYC).", "relaxations with a learned potential, and not DFT (86 atoms): 18 s on one shared H100.", "rev-vdW-DF2 relaxation of a slab, 3 runs (72 to 86 atoms): 34 to 210 s each on 16 vCPUs (AMD EPYC).", "rev-vdW-DF2 single point on a slab, with a search for lower electronic states, 3 runs (72 to 86 atoms): 25 to 398 s each on 16 vCPUs (AMD EPYC).", "r²SCAN+rVV10 single point on a slab, with a search for lower electronic states, 2 runs (72 to 86 atoms): 122 to 324 s each on 16 vCPUs (AMD EPYC).", "optB88-vdW single point on a slab, with a search for lower electronic states, 2 runs (72 to 86 atoms): 38 to 89 s each on 16 vCPUs (AMD EPYC, Intel Xeon).", "RPBE single point on a slab, with a search for lower electronic states, 2 runs (72 to 86 atoms): 29 to 50 s each on 16 vCPUs (AMD EPYC).", "rev-vdW-DF2 force constants of an adsorbate by finite differences in the DFT code, 3 runs (86 atoms): 404 to 692 s each on 16 vCPUs (AMD EPYC)."]}